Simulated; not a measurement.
{"series": "TiF* + H* → Ti* + HF*, on the clean faces of conductors", "what_changes": "the face", "about": "These values are gathered from the members' own records, and the series may have further members that aren't given here. A pair of members is compared in the methods that have both. The methods disagree on it if two put it in opposite orders, each by more than any stated margin, and it's otherwise too close to tell if one is within that margin. Signs are counted likewise. A percentage is null where the mean size is within the margin. Agreement between methods doesn't show that they're right.", "quantities": [{"quantity": "the reaction's energy, in eV", "methods_and_checks": ["Plane-wave PAW DFT. rev-vdW-DF2 made the structures and vibrations, from starts that learned potentials proposed, and r²SCAN+rVV10, optB88-vdW and RPBE are single points on those structures. optB88-vdW is close kin to rev-vdW-DF2, so their agreement shows little, and RPBE has no dispersion, so it binds large fragments too weakly. A star marks what is adsorbed. Each fragment is alone in its cell on a clean face, where a film that grows is crowded and rough. Energies are electronic, with no zero-point energy unless they say so. Against 9 binding energies of H, O and small molecules on Ru, Rh and Ir, derived from measurements, the mean absolute error was 0.33 eV (29% of the mean size) in rev-vdW-DF2, 0.49 (43%) in r²SCAN+rVV10, 0.33 (29%) in optB88-vdW and 0.29 (25%) in RPBE. In rev-vdW-DF2, all of them were too strong. RPBE's error is mostly that of NH₃ and two alkanes, which it binds too weakly or not at all. In rev-vdW-DF2, 7 differences between them of over 0.2 eV (0.61 on average) were 25% off, and 100% had the right sign. So rev-vdW-DF2 missed our pass mark (0.2 eV and 25%, with differences under 50% off and 85% right in sign). Trends between faces are barely tested. No measured case had a halogen, a precursor or a large ligand, or was on Mo or a compound. In all 26 whole reactions that were checked against tabulated enthalpies (of metal halides, carbonyls and RuO₄), all four methods put the way from the gaseous precursor to the film too far uphill, by a mean 1.6 to 1.9 eV a molecule (47% to 57% of the mean size). Their spread doesn't show this error, and how it's shared among the steps is unknown."], "members": [{"member": "Al₃Ti(110)", "rev-vdW-DF2": 2.24, "r²SCAN+rVV10": 2.41, "optB88-vdW": 2.29, "RPBE": 2.14}, {"member": "C49-TiSi₂(021)", "rev-vdW-DF2": 2.39, "r²SCAN+rVV10": 2.56, "optB88-vdW": 2.43, "RPBE": 2.27}, {"member": "C54-TiSi₂(111)", "rev-vdW-DF2": 2.2, "r²SCAN+rVV10": 2.22, "optB88-vdW": 2.25, "RPBE": 2.07}, {"member": "C54-TiSi₂(131)", "rev-vdW-DF2": 1.94, "r²SCAN+rVV10": 2.07, "optB88-vdW": 2.03, "RPBE": 1.86}, {"member": "Ti₅Si₃(0001)", "note": "TiF* has no spin in r²SCAN+rVV10, which would make the slab a stronger magnet. Its energy includes rev-vdW-DF2's change with spin less the clean slab's, of -0.07 eV. H* has no spin in r²SCAN+rVV10, which would make the slab a stronger magnet. Its energy includes rev-vdW-DF2's change with spin less the clean slab's, of -0.03 eV. H* had the program's warning on its electronic state: changed order, unconfirmed state. Ti* has no spin in r²SCAN+rVV10, which would make the slab a stronger magnet. Its energy includes rev-vdW-DF2's change with spin less the clean slab's, of -0.09 eV. HF* has no spin in r²SCAN+rVV10, which would make the slab a stronger magnet. Its energy includes rev-vdW-DF2's change with spin less the clean slab's, of -0.01 eV. HF* had the program's warning on its electronic state: unconfirmed state.", "rev-vdW-DF2": 3.1, "r²SCAN+rVV10": 3.3, "optB88-vdW": 3.15, "RPBE": 2.88}, {"member": "γ-TiAl(110)", "note": "TiF* has a moment, but r²SCAN+rVV10 would make the whole slab a magnet. So that method ran without spin, and its energy includes rev-vdW-DF2's change with spin, of -0.01 eV. TiF* has a moment in RPBE that differs from rev-vdW-DF2's by over 2 μB, so that energy may include the slab's own magnetism. Ti* has a moment, but r²SCAN+rVV10 would make the whole slab a magnet. So that method ran without spin, and its energy includes rev-vdW-DF2's change with spin, of -0.03 eV.", "rev-vdW-DF2": 2.52, "r²SCAN+rVV10": 2.73, "optB88-vdW": 2.58, "RPBE": 2.37}], "agreement": {"margin": 0.05, "all methods but RPBE": {"on_each_member's_sign": {"agree": 6, "disagree": 0}, "on_each_pair's_order": {"agree": 14, "disagree": 0, "too_close_to_tell": 1}}, "all methods": {"on_each_member's_sign": {"agree": 6, "disagree": 0}, "on_each_pair's_order": {"agree": 14, "disagree": 0, "too_close_to_tell": 1}}, "r²SCAN+rVV10 against rev-vdW-DF2": {"on_each_member's_sign": {"agree": 6, "disagree": 0}, "on_each_pair's_order": {"agree": 14, "disagree": 0, "too_close_to_tell": 1}, "mean_difference": 0.15, "mean_absolute_difference_as_percent_of_the_mean_size": 6.3, "mean_absolute_difference_in_changes_between_members_as_percent_of_their_mean_size": 16.8}, "optB88-vdW against rev-vdW-DF2": {"on_each_member's_sign": {"agree": 6, "disagree": 0}, "on_each_pair's_order": {"agree": 14, "disagree": 0, "too_close_to_tell": 1}, "mean_difference": 0.0567, "mean_absolute_difference_as_percent_of_the_mean_size": 2.4, "mean_absolute_difference_in_changes_between_members_as_percent_of_their_mean_size": 4.1}, "RPBE against rev-vdW-DF2": {"on_each_member's_sign": {"agree": 6, "disagree": 0}, "on_each_pair's_order": {"agree": 14, "disagree": 0, "too_close_to_tell": 1}, "mean_difference": -0.133, "mean_absolute_difference_as_percent_of_the_mean_size": 5.6, "mean_absolute_difference_in_changes_between_members_as_percent_of_their_mean_size": 12.4}}}, {"quantity": "the barrier, as the rise from the reactants to the highest of them, the top and the products, in eV", "methods_and_checks": ["Plane-wave PAW DFT. rev-vdW-DF2 made the structures and vibrations, from starts that learned potentials proposed, and r²SCAN+rVV10, optB88-vdW and RPBE are single points on those structures. optB88-vdW is close kin to rev-vdW-DF2, so their agreement shows little, and RPBE has no dispersion, so it binds large fragments too weakly. A star marks what is adsorbed. Each fragment is alone in its cell on a clean face, where a film that grows is crowded and rough. Energies are electronic, with no zero-point energy unless they say so. Against 15 barriers of small molecules on Ru, Rh, Ir and NiAl, derived from measurements (three are those of functionals that match molecular beams, one of them RPBE), the mean absolute error was 0.41 eV (46% of the mean size) in rev-vdW-DF2, 0.50 (55%) in r²SCAN+rVV10, 0.35 (39%) in optB88-vdW and 0.16 (18%) in RPBE. On average rev-vdW-DF2 put the 7 from the gas 0.56 eV (77%) too low, the 5 splittings on the surface 0.29 eV (31%) too low and the 3 recombinations 0.28 eV (22%) too high. In rev-vdW-DF2, 29 differences between them of over 0.2 eV (0.87 on average) were 58% off, and 86% had the right sign. So rev-vdW-DF2 missed our pass mark (0.2 eV and 25%, with differences under 50% off and 85% right in sign). RPBE met it. Trends between faces are barely tested. No measured case had a halogen, a precursor or a large ligand, or was on Mo or a silicide. In all 26 whole reactions that were checked against tabulated enthalpies (of metal halides, carbonyls and RuO₄), all four methods put the way from the gaseous precursor to the film too far uphill, by a mean 1.6 to 1.9 eV a molecule (47% to 57% of the mean size). Their spread doesn't show this error, and how it's shared among the steps is unknown."], "members": [{"member": "Al₃Ti(110)", "note": "The minimum just before the top, with the reactants side by side, lies 0.27 eV below them apart, so the barrier from there is that much higher.", "rev-vdW-DF2": 2.42, "r²SCAN+rVV10": 2.47, "optB88-vdW": 2.47, "RPBE": 2.21}, {"member": "C49-TiSi₂(021)", "note": "On the lowest proposed path DFT couldn't converge this step's saddle, so the barrier is only an estimate, which may be too high or too low.", "r²SCAN+rVV10": 3.04, "optB88-vdW": 2.92, "RPBE": 2.89}, {"member": "C54-TiSi₂(111)", "note": "The saddle's mode hardly changes the reacting Ti–F or F–H distance, so it's mainly another motion, such as a turn, a slide or an approach to the slab. ", "rev-vdW-DF2": 2.21, "r²SCAN+rVV10": 2.22, "optB88-vdW": 2.27, "RPBE": 2.07}, {"member": "C54-TiSi₂(131)", "note": "On the lowest proposed path DFT couldn't converge this step's saddle, so the barrier is only an estimate, which may be too high or too low.", "rev-vdW-DF2": 1.96, "r²SCAN+rVV10": 2.08, "optB88-vdW": 2.04, "RPBE": 1.88}, {"member": "TiN(100)", "note": "The top has a force of 0.56 eV/Å in the run that gave its energy. No minimum was found for HF on this face, so the barrier leaves out the products. With HF as a gas they lie 2.44 eV above the reactants in rev-vdW-DF2, and 0.40 eV above this top, so freeing it takes at least that much more.", "rev-vdW-DF2": 2.04, "r²SCAN+rVV10": 2.16, "optB88-vdW": 2.14, "RPBE": 2.12}, {"member": "Ti₅Si₃(0001)", "note": "TiF* has no spin in r²SCAN+rVV10, which would make the slab a stronger magnet. Its energy includes rev-vdW-DF2's change with spin less the clean slab's, of -0.07 eV. H* has no spin in r²SCAN+rVV10, which would make the slab a stronger magnet. Its energy includes rev-vdW-DF2's change with spin less the clean slab's, of -0.03 eV. H* had the program's warning on its electronic state: changed order, unconfirmed state. Ti* has no spin in r²SCAN+rVV10, which would make the slab a stronger magnet. Its energy includes rev-vdW-DF2's change with spin less the clean slab's, of -0.09 eV. HF* has no spin in r²SCAN+rVV10, which would make the slab a stronger magnet. Its energy includes rev-vdW-DF2's change with spin less the clean slab's, of -0.01 eV. HF* had the program's warning on its electronic state: unconfirmed state. The top has no spin in r²SCAN+rVV10, which would make the slab a stronger magnet. Its energy includes rev-vdW-DF2's change with spin less the clean slab's, of -0.06 eV.", "rev-vdW-DF2": 3.15, "r²SCAN+rVV10": 3.36, "optB88-vdW": 3.2, "RPBE": 2.97}, {"member": "γ-TiAl(110)", "note": "TiF* has a moment, but r²SCAN+rVV10 would make the whole slab a magnet. So that method ran without spin, and its energy includes rev-vdW-DF2's change with spin, of -0.01 eV. TiF* has a moment in RPBE that differs from rev-vdW-DF2's by over 2 μB, so that energy may include the slab's own magnetism. Ti* has a moment, but r²SCAN+rVV10 would make the whole slab a magnet. So that method ran without spin, and its energy includes rev-vdW-DF2's change with spin, of -0.03 eV. The top has a moment, but r²SCAN+rVV10 would make the whole slab a magnet. So that method ran without spin, and its energy includes rev-vdW-DF2's change with spin, of -0.03 eV. ", "rev-vdW-DF2": 2.52, "r²SCAN+rVV10": 2.73, "optB88-vdW": 2.58, "RPBE": 2.37}]}]}